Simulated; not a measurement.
{"series": "A film of polar (Pca2₁) ZrO₂ (001), 8 cation planes thick, at the polar bulk's lattice, between two like electrodes, with 1 O removed for each outermost cation at the top face", "what_changes": "both electrodes", "about": "These values are gathered from the members' own records, and the series may have further members that aren't given here. A pair of members is compared in the methods that have both. The methods disagree on it if two put it in opposite orders, each by more than any stated margin, and it's otherwise too close to tell if one is within that margin. Signs are counted likewise. A percentage is null where the mean size is within the margin. Agreement between methods doesn't show that they're right.", "quantities": [{"quantity": "the electron barrier at the top electrode, with the polarisation pointing towards it, with HSE06's band edges, in eV", "methods_and_checks": ["Each is a shorted, periodic stack at 0 K, relaxed in r²SCAN+rVV10 in VASP from one domain, with interfaces that the learned potential PET-MAD proposed. The other methods are single points on that structure. The electrodes are strained onto the film, by amounts and in cells that can differ between members. An alloy is one ordered arrangement. A stack with an electrode of pure Fe, Co or Ni has collinear spin, and any other has no spin, even if it's magnetic. A barrier is the distance from the Fermi level to the film's band edge, extrapolated to its outermost cations along the straight line of the electrostatic potential at its middle's atoms, whose slope is the field. In a polar (001) fluorite that line is fitted with a tail from each face, which falls to 31% a plane, so its field is the one that the middle would have without the faces' distortions. The values with HSE06's edges are r²SCAN+rVV10's, moved by HSE06's shift of the edge in the film's bulk, so for one bulk their changes are r²SCAN+rVV10's own. These ideal interfaces miss our marks against measured ones, which are rough, oxidised and full of defects. Our 52 barriers with HSE06's edges are a mean of 0.6 eV (28%) off, counting three that we couldn't calculate as wholly wrong, and their changes between electrodes 0.47 eV (94%), with 71% of signs right. In GaN the Fermi level always came out too near the valence band, by up to 1.2 eV. In our own tests, HSE06 in the whole stack differed from its edges alone by a mean of 0.15 eV, and by up to 0.7 (25%). An electrode twice as thick moved two stacks' barriers by up to 0.07 eV (3%), and Quantum ESPRESSO matched VASP's PBEsol barriers to a mean of 0.01 eV (under 1%). Faces of nearly the same energy can have very different barriers, and the search can miss a lower one. Between HfO₂, Hf₀.₅Zr₀.₅O₂ and ZrO₂ on one electrode, beyond the usual shift between those films, 30% of the barriers differed by over 0.25 eV (14% of their mean), and the worst by 2.5 eV, which can reverse the change on switching. So such a difference may come from the face that was found, and not from the film or electrode."], "members": [{"member": "Mo(110)", "note": "Its cell has 80 Å², with an electrode strained by up to 3%. The film is reconstructed at the face that the polarisation points towards, which can move a barrier by several tenths of an eV. It has doubts on the k-mesh and a band edge that may pin a lower method.", "HSE06's edges on r²SCAN+rVV10's line-up": 0.84}, {"member": "Ti-ended TiN(111)", "note": "Its cell has 80 Å², with an electrode strained by up to 2%. The film is reconstructed at the face that the polarisation points towards, which can move a barrier by several tenths of an eV. It has doubts on carriers that may spill into the film in r²SCAN+rVV10 and a barrier that electrons in the film probably pin.", "HSE06's edges on r²SCAN+rVV10's line-up": 0.55}, {"member": "W(110)", "note": "Its cell has 80 Å², with an electrode strained by up to 3%. The film is reconstructed at the face that the polarisation points towards, which can move a barrier by several tenths of an eV.", "HSE06's edges on r²SCAN+rVV10's line-up": 0.9}]}, {"quantity": "the electron barrier at the top electrode, with the polarisation pointing towards it, in eV", "methods_and_checks": ["Each is a shorted, periodic stack at 0 K, relaxed in r²SCAN+rVV10 in VASP from one domain, with interfaces that the learned potential PET-MAD proposed. The other methods are single points on that structure. The electrodes are strained onto the film, by amounts and in cells that can differ between members. An alloy is one ordered arrangement. A stack with an electrode of pure Fe, Co or Ni has collinear spin, and any other has no spin, even if it's magnetic. A barrier is the distance from the Fermi level to the film's band edge, extrapolated to its outermost cations along the straight line of the electrostatic potential at its middle's atoms, whose slope is the field. In a polar (001) fluorite that line is fitted with a tail from each face, which falls to 31% a plane, so its field is the one that the middle would have without the faces' distortions. These ideal interfaces miss our marks against measured ones, which are rough, oxidised and full of defects. Our 52 barriers with HSE06's edges are a mean of 0.6 eV (28%) off, counting three that we couldn't calculate as wholly wrong, and their changes between electrodes 0.47 eV (94%), with 71% of signs right. In GaN the Fermi level always came out too near the valence band, by up to 1.2 eV. In our own tests, HSE06 in the whole stack differed from its edges alone by a mean of 0.15 eV, and by up to 0.7 (25%). An electrode twice as thick moved two stacks' barriers by up to 0.07 eV (3%), and Quantum ESPRESSO matched VASP's PBEsol barriers to a mean of 0.01 eV (under 1%). Faces of nearly the same energy can have very different barriers, and the search can miss a lower one. Between HfO₂, Hf₀.₅Zr₀.₅O₂ and ZrO₂ on one electrode, beyond the usual shift between those films, 30% of the barriers differed by over 0.25 eV (14% of their mean), and the worst by 2.5 eV, which can reverse the change on switching. So such a difference may come from the face that was found, and not from the film or electrode."], "members": [{"member": "Mo(110)", "note": "Its cell has 80 Å², with an electrode strained by up to 3%. The film is reconstructed at the face that the polarisation points towards, which can move a barrier by several tenths of an eV. It has doubts on the k-mesh and a band edge that may pin a lower method.", "r²SCAN+rVV10": 0.43, "PBEsol": 0.35, "LDA": 0.33, "RPBE": 0.37, "TASK": 0.53}, {"member": "Ti-ended TiN(111)", "note": "Its cell has 80 Å², with an electrode strained by up to 2%. The film is reconstructed at the face that the polarisation points towards, which can move a barrier by several tenths of an eV. It has doubts on carriers that may spill into the film in r²SCAN+rVV10 and a barrier that electrons in the film probably pin.", "r²SCAN+rVV10": 0.14, "PBEsol": 0.16, "LDA": 0.17, "RPBE": 0.12, "TASK": -0.01}, {"member": "W(110)", "note": "Its cell has 80 Å², with an electrode strained by up to 3%. The film is reconstructed at the face that the polarisation points towards, which can move a barrier by several tenths of an eV.", "r²SCAN+rVV10": 0.49, "PBEsol": 0.4, "LDA": 0.36, "RPBE": 0.42, "TASK": 0.59}], "agreement": {"margin": 0.05, "all methods": {"on_each_member's_sign": {"agree": 2, "disagree": 0, "too_close_to_tell": 1}, "on_each_pair's_order": {"agree": 2, "disagree": 0, "too_close_to_tell": 1}}, "PBEsol against r²SCAN+rVV10": {"on_each_member's_sign": {"agree": 3, "disagree": 0}, "on_each_pair's_order": {"agree": 2, "disagree": 0, "too_close_to_tell": 1}, "mean_difference": -0.05, "mean_absolute_difference_as_percent_of_the_mean_size": 17.9, "mean_absolute_difference_in_changes_between_members_as_percent_of_their_mean_size": 31.4}, "LDA against r²SCAN+rVV10": {"on_each_member's_sign": {"agree": 3, "disagree": 0}, "on_each_pair's_order": {"agree": 2, "disagree": 0, "too_close_to_tell": 1}, "mean_difference": -0.0667, "mean_absolute_difference_as_percent_of_the_mean_size": 24.5, "mean_absolute_difference_in_changes_between_members_as_percent_of_their_mean_size": 45.7}, "RPBE against r²SCAN+rVV10": {"on_each_member's_sign": {"agree": 3, "disagree": 0}, "on_each_pair's_order": {"agree": 2, "disagree": 0, "too_close_to_tell": 1}, "mean_difference": -0.05, "mean_absolute_difference_as_percent_of_the_mean_size": 14.2, "mean_absolute_difference_in_changes_between_members_as_percent_of_their_mean_size": 14.3}, "TASK against r²SCAN+rVV10": {"on_each_member's_sign": {"agree": 2, "disagree": 0, "too_close_to_tell": 1}, "on_each_pair's_order": {"agree": 3, "disagree": 0}, "mean_difference": 0.0167, "mean_absolute_difference_as_percent_of_the_mean_size": 33.0, "mean_absolute_difference_in_changes_between_members_as_percent_of_their_mean_size": 71.4}}}, {"quantity": "the electron barrier at the top electrode, with the polarisation pointing away from it, with HSE06's band edges, in eV", "methods_and_checks": ["Each is a shorted, periodic stack at 0 K, relaxed in r²SCAN+rVV10 in VASP from one domain, with interfaces that the learned potential PET-MAD proposed. The other methods are single points on that structure. The electrodes are strained onto the film, by amounts and in cells that can differ between members. An alloy is one ordered arrangement. A stack with an electrode of pure Fe, Co or Ni has collinear spin, and any other has no spin, even if it's magnetic. A barrier is the distance from the Fermi level to the film's band edge, extrapolated to its outermost cations along the straight line of the electrostatic potential at its middle's atoms, whose slope is the field. In a polar (001) fluorite that line is fitted with a tail from each face, which falls to 31% a plane, so its field is the one that the middle would have without the faces' distortions. The values with HSE06's edges are r²SCAN+rVV10's, moved by HSE06's shift of the edge in the film's bulk, so for one bulk their changes are r²SCAN+rVV10's own. These ideal interfaces miss our marks against measured ones, which are rough, oxidised and full of defects. Our 52 barriers with HSE06's edges are a mean of 0.6 eV (28%) off, counting three that we couldn't calculate as wholly wrong, and their changes between electrodes 0.47 eV (94%), with 71% of signs right. In GaN the Fermi level always came out too near the valence band, by up to 1.2 eV. In our own tests, HSE06 in the whole stack differed from its edges alone by a mean of 0.15 eV, and by up to 0.7 (25%). An electrode twice as thick moved two stacks' barriers by up to 0.07 eV (3%), and Quantum ESPRESSO matched VASP's PBEsol barriers to a mean of 0.01 eV (under 1%). Faces of nearly the same energy can have very different barriers, and the search can miss a lower one. Between HfO₂, Hf₀.₅Zr₀.₅O₂ and ZrO₂ on one electrode, beyond the usual shift between those films, 30% of the barriers differed by over 0.25 eV (14% of their mean), and the worst by 2.5 eV, which can reverse the change on switching. So such a difference may come from the face that was found, and not from the film or electrode."], "members": [{"member": "Mo(110)", "note": "Its cell has 80 Å², with an electrode strained by up to 3%. The film is reconstructed at the face that the polarisation points towards, which can move a barrier by several tenths of an eV. It has doubts on the k-mesh and a band edge that may pin a lower method.", "HSE06's edges on r²SCAN+rVV10's line-up": 1.61}, {"member": "Ti-ended TiN(111)", "note": "Its cell has 80 Å², with an electrode strained by up to 2%. The film is reconstructed at the face that the polarisation points towards, which can move a barrier by several tenths of an eV. It has doubts on carriers that may spill into the film in r²SCAN+rVV10 and a barrier that electrons in the film probably pin.", "HSE06's edges on r²SCAN+rVV10's line-up": 1.54}, {"member": "W(110)", "note": "Its cell has 80 Å², with an electrode strained by up to 3%. The film is reconstructed at the face that the polarisation points towards, which can move a barrier by several tenths of an eV.", "HSE06's edges on r²SCAN+rVV10's line-up": 1.7}]}, {"quantity": "the electron barrier at the top electrode, with the polarisation pointing away from it, in eV", "methods_and_checks": ["Each is a shorted, periodic stack at 0 K, relaxed in r²SCAN+rVV10 in VASP from one domain, with interfaces that the learned potential PET-MAD proposed. The other methods are single points on that structure. The electrodes are strained onto the film, by amounts and in cells that can differ between members. An alloy is one ordered arrangement. A stack with an electrode of pure Fe, Co or Ni has collinear spin, and any other has no spin, even if it's magnetic. A barrier is the distance from the Fermi level to the film's band edge, extrapolated to its outermost cations along the straight line of the electrostatic potential at its middle's atoms, whose slope is the field. In a polar (001) fluorite that line is fitted with a tail from each face, which falls to 31% a plane, so its field is the one that the middle would have without the faces' distortions. These ideal interfaces miss our marks against measured ones, which are rough, oxidised and full of defects. Our 52 barriers with HSE06's edges are a mean of 0.6 eV (28%) off, counting three that we couldn't calculate as wholly wrong, and their changes between electrodes 0.47 eV (94%), with 71% of signs right. In GaN the Fermi level always came out too near the valence band, by up to 1.2 eV. In our own tests, HSE06 in the whole stack differed from its edges alone by a mean of 0.15 eV, and by up to 0.7 (25%). An electrode twice as thick moved two stacks' barriers by up to 0.07 eV (3%), and Quantum ESPRESSO matched VASP's PBEsol barriers to a mean of 0.01 eV (under 1%). Faces of nearly the same energy can have very different barriers, and the search can miss a lower one. Between HfO₂, Hf₀.₅Zr₀.₅O₂ and ZrO₂ on one electrode, beyond the usual shift between those films, 30% of the barriers differed by over 0.25 eV (14% of their mean), and the worst by 2.5 eV, which can reverse the change on switching. So such a difference may come from the face that was found, and not from the film or electrode."], "members": [{"member": "Mo(110)", "note": "Its cell has 80 Å², with an electrode strained by up to 3%. The film is reconstructed at the face that the polarisation points towards, which can move a barrier by several tenths of an eV. It has doubts on the k-mesh and a band edge that may pin a lower method.", "r²SCAN+rVV10": 1.2, "PBEsol": 1.0, "LDA": 0.95, "RPBE": 1.05, "TASK": 1.46}, {"member": "Ti-ended TiN(111)", "note": "Its cell has 80 Å², with an electrode strained by up to 2%. The film is reconstructed at the face that the polarisation points towards, which can move a barrier by several tenths of an eV. It has doubts on carriers that may spill into the film in r²SCAN+rVV10 and a barrier that electrons in the film probably pin.", "r²SCAN+rVV10": 1.13, "PBEsol": 0.93, "LDA": 0.9, "RPBE": 0.97, "TASK": 1.37}, {"member": "W(110)", "note": "Its cell has 80 Å², with an electrode strained by up to 3%. The film is reconstructed at the face that the polarisation points towards, which can move a barrier by several tenths of an eV.", "r²SCAN+rVV10": 1.29, "PBEsol": 1.05, "LDA": 1.0, "RPBE": 1.11, "TASK": 1.57}], "agreement": {"margin": 0.05, "all methods": {"on_each_member's_sign": {"agree": 3, "disagree": 0}, "on_each_pair's_order": {"agree": 1, "disagree": 0, "too_close_to_tell": 2}}, "PBEsol against r²SCAN+rVV10": {"on_each_member's_sign": {"agree": 3, "disagree": 0}, "on_each_pair's_order": {"agree": 2, "disagree": 0, "too_close_to_tell": 1}, "mean_difference": -0.213, "mean_absolute_difference_as_percent_of_the_mean_size": 17.7, "mean_absolute_difference_in_changes_between_members_as_percent_of_their_mean_size": 25.0}, "LDA against r²SCAN+rVV10": {"on_each_member's_sign": {"agree": 3, "disagree": 0}, "on_each_pair's_order": {"agree": 1, "disagree": 0, "too_close_to_tell": 2}, "mean_difference": -0.257, "mean_absolute_difference_as_percent_of_the_mean_size": 21.3, "mean_absolute_difference_in_changes_between_members_as_percent_of_their_mean_size": 37.5}, "RPBE against r²SCAN+rVV10": {"on_each_member's_sign": {"agree": 3, "disagree": 0}, "on_each_pair's_order": {"agree": 3, "disagree": 0}, "mean_difference": -0.163, "mean_absolute_difference_as_percent_of_the_mean_size": 13.5, "mean_absolute_difference_in_changes_between_members_as_percent_of_their_mean_size": 18.8}, "TASK against r²SCAN+rVV10": {"on_each_member's_sign": {"agree": 3, "disagree": 0}, "on_each_pair's_order": {"agree": 3, "disagree": 0}, "mean_difference": 0.26, "mean_absolute_difference_as_percent_of_the_mean_size": 21.5, "mean_absolute_difference_in_changes_between_members_as_percent_of_their_mean_size": 25.0}}}, {"quantity": "the upward polarisation in the film's middle, as a share of the bulk's at the same strain, after relaxing from the upward state", "methods_and_checks": ["Each is a shorted, periodic stack at 0 K, relaxed in r²SCAN+rVV10 in VASP from one domain, with interfaces that the learned potential PET-MAD proposed. The other methods are single points on that structure. The electrodes are strained onto the film, by amounts and in cells that can differ between members. An alloy is one ordered arrangement. A stack with an electrode of pure Fe, Co or Ni has collinear spin, and any other has no spin, even if it's magnetic. The barriers' changes on switching also miss our mark. Eight are a mean of 0.7 eV (130%) from measured ones, which is worse than guessing no change. SrRuO₃'s screening length on BaTiO₃ is 2.1 and 3.4 times two measured ones. An electrode twice as thick moved two stacks' changes by 0.05 eV (14 and 10%). Faces of nearly the same energy can have very different barriers, and the search can miss a lower one. Between HfO₂, Hf₀.₅Zr₀.₅O₂ and ZrO₂ on one electrode, beyond the usual shift between those films, 30% of the barriers differed by over 0.25 eV (14% of their mean), and the worst by 2.5 eV, which can reverse the change on switching. So such a difference may come from the face that was found, and not from the film or electrode."], "members": [{"member": "Mo(110)", "note": "Its cell has 80 Å², with an electrode strained by up to 3%. The film is reconstructed at the face that the polarisation points towards, which can move a barrier by several tenths of an eV. It has doubts on the k-mesh and a band edge that may pin a lower method.", "r²SCAN+rVV10": 0.78}, {"member": "Ti-ended TiN(111)", "note": "Its cell has 80 Å², with an electrode strained by up to 2%. The film is reconstructed at the face that the polarisation points towards, which can move a barrier by several tenths of an eV. It has doubts on carriers that may spill into the film in r²SCAN+rVV10 and a barrier that electrons in the film probably pin.", "r²SCAN+rVV10": 0.82}, {"member": "W(110)", "note": "Its cell has 80 Å², with an electrode strained by up to 3%. The film is reconstructed at the face that the polarisation points towards, which can move a barrier by several tenths of an eV.", "r²SCAN+rVV10": 0.75}]}, {"quantity": "the downward polarisation in the film's middle, as a share of the bulk's at the same strain, after relaxing from the downward state", "methods_and_checks": ["Each is a shorted, periodic stack at 0 K, relaxed in r²SCAN+rVV10 in VASP from one domain, with interfaces that the learned potential PET-MAD proposed. The other methods are single points on that structure. The electrodes are strained onto the film, by amounts and in cells that can differ between members. An alloy is one ordered arrangement. A stack with an electrode of pure Fe, Co or Ni has collinear spin, and any other has no spin, even if it's magnetic. The barriers' changes on switching also miss our mark. Eight are a mean of 0.7 eV (130%) from measured ones, which is worse than guessing no change. SrRuO₃'s screening length on BaTiO₃ is 2.1 and 3.4 times two measured ones. An electrode twice as thick moved two stacks' changes by 0.05 eV (14 and 10%). Faces of nearly the same energy can have very different barriers, and the search can miss a lower one. Between HfO₂, Hf₀.₅Zr₀.₅O₂ and ZrO₂ on one electrode, beyond the usual shift between those films, 30% of the barriers differed by over 0.25 eV (14% of their mean), and the worst by 2.5 eV, which can reverse the change on switching. So such a difference may come from the face that was found, and not from the film or electrode."], "members": [{"member": "Mo(110)", "note": "Its cell has 80 Å², with an electrode strained by up to 3%. The film is reconstructed at the face that the polarisation points towards, which can move a barrier by several tenths of an eV. It has doubts on the k-mesh and a band edge that may pin a lower method.", "r²SCAN+rVV10": 1.02}, {"member": "Ti-ended TiN(111)", "note": "Its cell has 80 Å², with an electrode strained by up to 2%. The film is reconstructed at the face that the polarisation points towards, which can move a barrier by several tenths of an eV. It has doubts on carriers that may spill into the film in r²SCAN+rVV10 and a barrier that electrons in the film probably pin.", "r²SCAN+rVV10": 0.77}, {"member": "W(110)", "note": "Its cell has 80 Å², with an electrode strained by up to 3%. The film is reconstructed at the face that the polarisation points towards, which can move a barrier by several tenths of an eV.", "r²SCAN+rVV10": 1.11}]}, {"quantity": "the top electrode's electron barrier with the polarisation pointing away from it, less that with it pointing towards it, in eV", "methods_and_checks": ["Each is a shorted, periodic stack at 0 K, relaxed in r²SCAN+rVV10 in VASP from one domain, with interfaces that the learned potential PET-MAD proposed. The other methods are single points on that structure. The electrodes are strained onto the film, by amounts and in cells that can differ between members. An alloy is one ordered arrangement. A stack with an electrode of pure Fe, Co or Ni has collinear spin, and any other has no spin, even if it's magnetic. A barrier is the distance from the Fermi level to the film's band edge, extrapolated to its outermost cations along the straight line of the electrostatic potential at its middle's atoms, whose slope is the field. In a polar (001) fluorite that line is fitted with a tail from each face, which falls to 31% a plane, so its field is the one that the middle would have without the faces' distortions. A cubic electrode on a perovskite starts from one registry in both polarities, and otherwise each polarity has its own lowest interfaces. A change in their bonding can outweigh the imperfect screening, and reverse the sign. The barriers' changes on switching also miss our mark. Eight are a mean of 0.7 eV (130%) from measured ones, which is worse than guessing no change. SrRuO₃'s screening length on BaTiO₃ is 2.1 and 3.4 times two measured ones. An electrode twice as thick moved two stacks' changes by 0.05 eV (14 and 10%). Faces of nearly the same energy can have very different barriers, and the search can miss a lower one. Between HfO₂, Hf₀.₅Zr₀.₅O₂ and ZrO₂ on one electrode, beyond the usual shift between those films, 30% of the barriers differed by over 0.25 eV (14% of their mean), and the worst by 2.5 eV, which can reverse the change on switching. So such a difference may come from the face that was found, and not from the film or electrode."], "members": [{"member": "Mo(110)", "note": "Its cell has 80 Å², with an electrode strained by up to 3%. The film is reconstructed at the face that the polarisation points towards, which can move a barrier by several tenths of an eV. It has doubts on the k-mesh and a band edge that may pin a lower method.", "r²SCAN+rVV10": 0.77, "PBEsol": 0.64, "LDA": 0.62, "RPBE": 0.68, "TASK": 0.93}, {"member": "Ti-ended TiN(111)", "note": "Its cell has 80 Å², with an electrode strained by up to 2%. The film is reconstructed at the face that the polarisation points towards, which can move a barrier by several tenths of an eV. It has doubts on carriers that may spill into the film in r²SCAN+rVV10 and a barrier that electrons in the film probably pin.", "r²SCAN+rVV10": 0.99, "PBEsol": 0.77, "LDA": 0.73, "RPBE": 0.85, "TASK": 1.38}, {"member": "W(110)", "note": "Its cell has 80 Å², with an electrode strained by up to 3%. The film is reconstructed at the face that the polarisation points towards, which can move a barrier by several tenths of an eV.", "r²SCAN+rVV10": 0.8, "PBEsol": 0.66, "LDA": 0.64, "RPBE": 0.7, "TASK": 0.97}], "agreement": {"margin": 0.05, "all methods": {"on_each_member's_sign": {"agree": 3, "disagree": 0}, "on_each_pair's_order": {"agree": 2, "disagree": 0, "too_close_to_tell": 1}}, "PBEsol against r²SCAN+rVV10": {"on_each_member's_sign": {"agree": 3, "disagree": 0}, "on_each_pair's_order": {"agree": 2, "disagree": 0, "too_close_to_tell": 1}, "mean_difference": -0.163, "mean_absolute_difference_as_percent_of_the_mean_size": 19.1, "mean_absolute_difference_in_changes_between_members_as_percent_of_their_mean_size": 40.9}, "LDA against r²SCAN+rVV10": {"on_each_member's_sign": {"agree": 3, "disagree": 0}, "on_each_pair's_order": {"agree": 2, "disagree": 0, "too_close_to_tell": 1}, "mean_difference": -0.19, "mean_absolute_difference_as_percent_of_the_mean_size": 22.3, "mean_absolute_difference_in_changes_between_members_as_percent_of_their_mean_size": 50.0}, "RPBE against r²SCAN+rVV10": {"on_each_member's_sign": {"agree": 3, "disagree": 0}, "on_each_pair's_order": {"agree": 2, "disagree": 0, "too_close_to_tell": 1}, "mean_difference": -0.11, "mean_absolute_difference_as_percent_of_the_mean_size": 12.9, "mean_absolute_difference_in_changes_between_members_as_percent_of_their_mean_size": 22.7}, "TASK against r²SCAN+rVV10": {"on_each_member's_sign": {"agree": 3, "disagree": 0}, "on_each_pair's_order": {"agree": 2, "disagree": 0, "too_close_to_tell": 1}, "mean_difference": 0.24, "mean_absolute_difference_as_percent_of_the_mean_size": 28.1, "mean_absolute_difference_in_changes_between_members_as_percent_of_their_mean_size": 104.5}}}, {"quantity": "the top electrode's effective screening length, in Å", "methods_and_checks": ["Each is a shorted, periodic stack at 0 K, relaxed in r²SCAN+rVV10 in VASP from one domain, with interfaces that the learned potential PET-MAD proposed. The other methods are single points on that structure. The electrodes are strained onto the film, by amounts and in cells that can differ between members. An alloy is one ordered arrangement. A stack with an electrode of pure Fe, Co or Ni has collinear spin, and any other has no spin, even if it's magnetic. A barrier is the distance from the Fermi level to the film's band edge, extrapolated to its outermost cations along the straight line of the electrostatic potential at its middle's atoms, whose slope is the field. In a polar (001) fluorite that line is fitted with a tail from each face, which falls to 31% a plane, so its field is the one that the middle would have without the faces' distortions. The effective screening length is ε₀ times the barrier's change on switching, over the displacement field's. A cubic electrode on a perovskite starts from one registry in both polarities, and otherwise each polarity has its own lowest interfaces. A change in their bonding can outweigh the imperfect screening, and reverse the sign. The barriers' changes on switching also miss our mark. Eight are a mean of 0.7 eV (130%) from measured ones, which is worse than guessing no change. SrRuO₃'s screening length on BaTiO₃ is 2.1 and 3.4 times two measured ones. An electrode twice as thick moved two stacks' changes by 0.05 eV (14 and 10%). Faces of nearly the same energy can have very different barriers, and the search can miss a lower one. Between HfO₂, Hf₀.₅Zr₀.₅O₂ and ZrO₂ on one electrode, beyond the usual shift between those films, 30% of the barriers differed by over 0.25 eV (14% of their mean), and the worst by 2.5 eV, which can reverse the change on switching. So such a difference may come from the face that was found, and not from the film or electrode."], "members": [{"member": "Mo(110)", "note": "Its cell has 80 Å², with an electrode strained by up to 3%. The film is reconstructed at the face that the polarisation points towards, which can move a barrier by several tenths of an eV. It has doubts on the k-mesh and a band edge that may pin a lower method.", "r²SCAN+rVV10": 0.072}, {"member": "Ti-ended TiN(111)", "note": "Its cell has 80 Å², with an electrode strained by up to 2%. The film is reconstructed at the face that the polarisation points towards, which can move a barrier by several tenths of an eV. It has doubts on carriers that may spill into the film in r²SCAN+rVV10 and a barrier that electrons in the film probably pin.", "r²SCAN+rVV10": 0.106}, {"member": "W(110)", "note": "Its cell has 80 Å², with an electrode strained by up to 3%. The film is reconstructed at the face that the polarisation points towards, which can move a barrier by several tenths of an eV.", "r²SCAN+rVV10": 0.07}]}, {"quantity": "the built-in voltage, as the top's electron barrier less the bottom's at no displacement field, in V", "methods_and_checks": ["Each is a shorted, periodic stack at 0 K, relaxed in r²SCAN+rVV10 in VASP from one domain, with interfaces that the learned potential PET-MAD proposed. The other methods are single points on that structure. The electrodes are strained onto the film, by amounts and in cells that can differ between members. An alloy is one ordered arrangement. A stack with an electrode of pure Fe, Co or Ni has collinear spin, and any other has no spin, even if it's magnetic. A barrier is the distance from the Fermi level to the film's band edge, extrapolated to its outermost cations along the straight line of the electrostatic potential at its middle's atoms, whose slope is the field. In a polar (001) fluorite that line is fitted with a tail from each face, which falls to 31% a plane, so its field is the one that the middle would have without the faces' distortions. The four built-in voltages that we checked against measurements were a mean of 1.3 V (about 190%) off, and two had the wrong sign. Faces of nearly the same energy can have very different barriers, and the search can miss a lower one. Between HfO₂, Hf₀.₅Zr₀.₅O₂ and ZrO₂ on one electrode, beyond the usual shift between those films, 30% of the barriers differed by over 0.25 eV (14% of their mean), and the worst by 2.5 eV, which can reverse the change on switching. So such a difference may come from the face that was found, and not from the film or electrode."], "members": [{"member": "Mo(110)", "note": "Its cell has 80 Å², with an electrode strained by up to 3%. The film is reconstructed at the face that the polarisation points towards, which can move a barrier by several tenths of an eV. It has doubts on the k-mesh and a band edge that may pin a lower method.", "r²SCAN+rVV10": -0.59, "PBEsol": -0.5, "LDA": -0.49, "RPBE": -0.53, "TASK": -0.7}, {"member": "Ti-ended TiN(111)", "note": "Its cell has 80 Å², with an electrode strained by up to 2%. The film is reconstructed at the face that the polarisation points towards, which can move a barrier by several tenths of an eV. It has doubts on carriers that may spill into the film in r²SCAN+rVV10 and a barrier that electrons in the film probably pin.", "r²SCAN+rVV10": 0.1, "PBEsol": 0.07, "LDA": 0.07, "RPBE": 0.07, "TASK": 0.07}, {"member": "W(110)", "note": "Its cell has 80 Å², with an electrode strained by up to 3%. The film is reconstructed at the face that the polarisation points towards, which can move a barrier by several tenths of an eV.", "r²SCAN+rVV10": -0.79, "PBEsol": -0.7, "LDA": -0.7, "RPBE": -0.72, "TASK": -0.92}], "agreement": {"margin": 0.05, "all methods": {"on_each_member's_sign": {"agree": 3, "disagree": 0}, "on_each_pair's_order": {"agree": 3, "disagree": 0}}, "PBEsol against r²SCAN+rVV10": {"on_each_member's_sign": {"agree": 3, "disagree": 0}, "on_each_pair's_order": {"agree": 3, "disagree": 0}, "mean_difference": 0.05, "mean_absolute_difference_as_percent_of_the_mean_size": 14.2, "mean_absolute_difference_in_changes_between_members_as_percent_of_their_mean_size": 13.5}, "LDA against r²SCAN+rVV10": {"on_each_member's_sign": {"agree": 3, "disagree": 0}, "on_each_pair's_order": {"agree": 3, "disagree": 0}, "mean_difference": 0.0533, "mean_absolute_difference_as_percent_of_the_mean_size": 14.9, "mean_absolute_difference_in_changes_between_members_as_percent_of_their_mean_size": 14.6}, "RPBE against r²SCAN+rVV10": {"on_each_member's_sign": {"agree": 3, "disagree": 0}, "on_each_pair's_order": {"agree": 3, "disagree": 0}, "mean_difference": 0.0333, "mean_absolute_difference_as_percent_of_the_mean_size": 10.8, "mean_absolute_difference_in_changes_between_members_as_percent_of_their_mean_size": 11.2}, "TASK against r²SCAN+rVV10": {"on_each_member's_sign": {"agree": 3, "disagree": 0}, "on_each_pair's_order": {"agree": 3, "disagree": 0}, "mean_difference": -0.09, "mean_absolute_difference_as_percent_of_the_mean_size": 18.2, "mean_absolute_difference_in_changes_between_members_as_percent_of_their_mean_size": 11.2}}}, {"quantity": "the energy polarised upwards less downwards, in J/m²", "methods_and_checks": ["Each is a shorted, periodic stack at 0 K, relaxed in r²SCAN+rVV10 in VASP from one domain, with interfaces that the learned potential PET-MAD proposed. The other methods are single points on that structure. The electrodes are strained onto the film, by amounts and in cells that can differ between members. An alloy is one ordered arrangement. A stack with an electrode of pure Fe, Co or Ni has collinear spin, and any other has no spin, even if it's magnetic. These energies have no measured values to be checked against. Faces of nearly the same energy can have very different barriers, and the search can miss a lower one. Between HfO₂, Hf₀.₅Zr₀.₅O₂ and ZrO₂ on one electrode, beyond the usual shift between those films, 30% of the barriers differed by over 0.25 eV (14% of their mean), and the worst by 2.5 eV, which can reverse the change on switching. So such a difference may come from the face that was found, and not from the film or electrode."], "members": [{"member": "Mo(110)", "note": "Its cell has 80 Å², with an electrode strained by up to 3%. The film is reconstructed at the face that the polarisation points towards, which can move a barrier by several tenths of an eV. It has doubts on the k-mesh and a band edge that may pin a lower method.", "r²SCAN+rVV10": 0.27, "PBEsol": 0.21, "LDA": 0.17, "RPBE": 0.27}, {"member": "Ti-ended TiN(111)", "note": "Its cell has 80 Å², with an electrode strained by up to 2%. The film is reconstructed at the face that the polarisation points towards, which can move a barrier by several tenths of an eV. It has doubts on carriers that may spill into the film in r²SCAN+rVV10 and a barrier that electrons in the film probably pin.", "r²SCAN+rVV10": -0.16, "PBEsol": -0.11, "LDA": -0.11, "RPBE": -0.14}, {"member": "W(110)", "note": "Its cell has 80 Å², with an electrode strained by up to 3%. The film is reconstructed at the face that the polarisation points towards, which can move a barrier by several tenths of an eV.", "r²SCAN+rVV10": 0.43, "PBEsol": 0.37, "LDA": 0.32, "RPBE": 0.47}], "agreement": {"margin": 0.03, "all methods": {"on_each_member's_sign": {"agree": 3, "disagree": 0}, "on_each_pair's_order": {"agree": 3, "disagree": 0}}, "PBEsol against r²SCAN+rVV10": {"on_each_member's_sign": {"agree": 3, "disagree": 0}, "on_each_pair's_order": {"agree": 3, "disagree": 0}, "mean_difference": -0.0233, "mean_absolute_difference_as_percent_of_the_mean_size": 19.8, "mean_absolute_difference_in_changes_between_members_as_percent_of_their_mean_size": 18.6}, "LDA against r²SCAN+rVV10": {"on_each_member's_sign": {"agree": 3, "disagree": 0}, "on_each_pair's_order": {"agree": 3, "disagree": 0}, "mean_difference": -0.0533, "mean_absolute_difference_as_percent_of_the_mean_size": 30.2, "mean_absolute_difference_in_changes_between_members_as_percent_of_their_mean_size": 27.1}, "RPBE against r²SCAN+rVV10": {"on_each_member's_sign": {"agree": 3, "disagree": 0}, "on_each_pair's_order": {"agree": 3, "disagree": 0}, "mean_difference": 0.02, "mean_absolute_difference_as_percent_of_the_mean_size": 7.0, "mean_absolute_difference_in_changes_between_members_as_percent_of_their_mean_size": 6.8}}}, {"quantity": "the energy of the change, with the film polarised upwards, in eV for each atom or OH added, removed or replaced, against the gases' molecules", "methods_and_checks": ["Each is a shorted, periodic stack at 0 K, relaxed in r²SCAN+rVV10 in VASP from one domain, with interfaces that the learned potential PET-MAD proposed. The other methods are single points on that structure. The electrodes are strained onto the film, by amounts and in cells that can differ between members. An alloy is one ordered arrangement. A stack with an electrode of pure Fe, Co or Ni has collinear spin, and any other has no spin, even if it's magnetic. These energies have no measured values to be checked against. Faces of nearly the same energy can have very different barriers, and the search can miss a lower one. Between HfO₂, Hf₀.₅Zr₀.₅O₂ and ZrO₂ on one electrode, beyond the usual shift between those films, 30% of the barriers differed by over 0.25 eV (14% of their mean), and the worst by 2.5 eV, which can reverse the change on switching. So such a difference may come from the face that was found, and not from the film or electrode."], "members": [{"member": "Mo(110)", "note": "Its cell has 80 Å², with an electrode strained by up to 3%. The film is reconstructed at the face that the polarisation points towards, which can move a barrier by several tenths of an eV. It has doubts on the k-mesh and a band edge that may pin a lower method.", "r²SCAN+rVV10": 4.78, "PBEsol": 4.46, "LDA": 4.91, "RPBE": 3.92}, {"member": "Ti-ended TiN(111)", "note": "Its cell has 80 Å², with an electrode strained by up to 2%. The film is reconstructed at the face that the polarisation points towards, which can move a barrier by several tenths of an eV. It has doubts on carriers that may spill into the film in r²SCAN+rVV10 and a barrier that electrons in the film probably pin.", "r²SCAN+rVV10": 5.56, "PBEsol": 5.23, "LDA": 5.77, "RPBE": 4.61}, {"member": "W(110)", "note": "Its cell has 80 Å², with an electrode strained by up to 3%. The film is reconstructed at the face that the polarisation points towards, which can move a barrier by several tenths of an eV.", "r²SCAN+rVV10": 4.82, "PBEsol": 4.5, "LDA": 4.94, "RPBE": 3.99}], "agreement": {"margin": 0.05, "all methods": {"on_each_member's_sign": {"agree": 3, "disagree": 0}, "on_each_pair's_order": {"agree": 2, "disagree": 0, "too_close_to_tell": 1}}, "PBEsol against r²SCAN+rVV10": {"on_each_member's_sign": {"agree": 3, "disagree": 0}, "on_each_pair's_order": {"agree": 2, "disagree": 0, "too_close_to_tell": 1}, "mean_difference": -0.323, "mean_absolute_difference_as_percent_of_the_mean_size": 6.4, "mean_absolute_difference_in_changes_between_members_as_percent_of_their_mean_size": 1.3}, "LDA against r²SCAN+rVV10": {"on_each_member's_sign": {"agree": 3, "disagree": 0}, "on_each_pair's_order": {"agree": 2, "disagree": 0, "too_close_to_tell": 1}, "mean_difference": 0.153, "mean_absolute_difference_as_percent_of_the_mean_size": 3.0, "mean_absolute_difference_in_changes_between_members_as_percent_of_their_mean_size": 11.5}, "RPBE against r²SCAN+rVV10": {"on_each_member's_sign": {"agree": 3, "disagree": 0}, "on_each_pair's_order": {"agree": 2, "disagree": 0, "too_close_to_tell": 1}, "mean_difference": -0.88, "mean_absolute_difference_as_percent_of_the_mean_size": 17.4, "mean_absolute_difference_in_changes_between_members_as_percent_of_their_mean_size": 15.4}}}, {"quantity": "the energy of the change, with the film polarised downwards, in eV for each atom or OH added, removed or replaced, against the gases' molecules", "methods_and_checks": ["Each is a shorted, periodic stack at 0 K, relaxed in r²SCAN+rVV10 in VASP from one domain, with interfaces that the learned potential PET-MAD proposed. The other methods are single points on that structure. The electrodes are strained onto the film, by amounts and in cells that can differ between members. An alloy is one ordered arrangement. A stack with an electrode of pure Fe, Co or Ni has collinear spin, and any other has no spin, even if it's magnetic. These energies have no measured values to be checked against. Faces of nearly the same energy can have very different barriers, and the search can miss a lower one. Between HfO₂, Hf₀.₅Zr₀.₅O₂ and ZrO₂ on one electrode, beyond the usual shift between those films, 30% of the barriers differed by over 0.25 eV (14% of their mean), and the worst by 2.5 eV, which can reverse the change on switching. So such a difference may come from the face that was found, and not from the film or electrode."], "members": [{"member": "Mo(110)", "note": "Its cell has 80 Å², with an electrode strained by up to 3%. The film is reconstructed at the face that the polarisation points towards, which can move a barrier by several tenths of an eV. It has doubts on the k-mesh and a band edge that may pin a lower method.", "r²SCAN+rVV10": 4.56, "PBEsol": 4.29, "LDA": 4.77, "RPBE": 3.7}, {"member": "Ti-ended TiN(111)", "note": "Its cell has 80 Å², with an electrode strained by up to 2%. The film is reconstructed at the face that the polarisation points towards, which can move a barrier by several tenths of an eV. It has doubts on carriers that may spill into the film in r²SCAN+rVV10 and a barrier that electrons in the film probably pin.", "r²SCAN+rVV10": 5.69, "PBEsol": 5.32, "LDA": 5.85, "RPBE": 4.72}, {"member": "W(110)", "note": "Its cell has 80 Å², with an electrode strained by up to 3%. The film is reconstructed at the face that the polarisation points towards, which can move a barrier by several tenths of an eV.", "r²SCAN+rVV10": 4.47, "PBEsol": 4.2, "LDA": 4.68, "RPBE": 3.61}], "agreement": {"margin": 0.05, "all methods": {"on_each_member's_sign": {"agree": 3, "disagree": 0}, "on_each_pair's_order": {"agree": 3, "disagree": 0}}, "PBEsol against r²SCAN+rVV10": {"on_each_member's_sign": {"agree": 3, "disagree": 0}, "on_each_pair's_order": {"agree": 3, "disagree": 0}, "mean_difference": -0.303, "mean_absolute_difference_as_percent_of_the_mean_size": 6.2, "mean_absolute_difference_in_changes_between_members_as_percent_of_their_mean_size": 8.2}, "LDA against r²SCAN+rVV10": {"on_each_member's_sign": {"agree": 3, "disagree": 0}, "on_each_pair's_order": {"agree": 3, "disagree": 0}, "mean_difference": 0.193, "mean_absolute_difference_as_percent_of_the_mean_size": 3.9, "mean_absolute_difference_in_changes_between_members_as_percent_of_their_mean_size": 4.1}, "RPBE against r²SCAN+rVV10": {"on_each_member's_sign": {"agree": 3, "disagree": 0}, "on_each_pair's_order": {"agree": 3, "disagree": 0}, "mean_difference": -0.897, "mean_absolute_difference_as_percent_of_the_mean_size": 18.3, "mean_absolute_difference_in_changes_between_members_as_percent_of_their_mean_size": 9.0}}}]}